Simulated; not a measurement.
{"formula": "CsTl2SbBr6", "space_group": "R3", "property": "effective masses", "method": {"name": "r²SCAN+rVV10 without spin–orbit coupling or phonons, as the bare bands' conductivity masses, averaged over each edge's carriers at 300 K", "program": "The DFT code and BoltzTraP2 26.3.1"}, "notes": ["A carrier's mass is the harmonic mean over directions.", "The distance to the next band is the least at one k-point, among the states within 0.1 eV of the edge.", "Spin–orbit coupling on its heavy atoms can change the masses markedly.", "Coordinates of k are in the reciprocal axes of the conventional cell.", "The remaining notes are on the crystal's structure and ground state.", "Without spin–orbit coupling, the gap in r²SCAN+rVV10 of a halide of Tl or Pb is typically about 10% too narrow.", "With spin–orbit coupling a gap in r²SCAN+rVV10 is usually too narrow, so it needn't be nearer the real one than the gap without."], "caution": "Some of these results are doubtful; see the notes after them.", "structure": {"cell": {"a": 8.277, "c": 20.14}, "sites": [["Cs", "3a", 0, 0, 0], ["Tl", "3a", 0, 0, 0.2067], ["Tl", "3a", 0, 0, 0.7358], ["Sb", "3a", 0, 0, 0.5256], ["Br", "9b", 0.0636, 0.3698, 0.1147], ["Br", "9b", 0.0886, 0.7041, 0.2801]], "relaxed_in": "r²SCAN+rVV10", "starting_structure": "a calculated one from the Alexandria database"}, "values": {"electron_mass_mₑ": 2.1, "electron_masses_by_direction_mₑ": {"in the ab plane": 1.7, "along c": 3.9}, "electron_density_of_states_mass_mₑ": 5.7, "effective_density_of_conduction_states_at_300_K_per_cm3": 3.4e+20, "conduction_bottom_at": "near k = (0.31, −0.16, 0.66)", "distance_to_the_next_conduction_band_eV": 0.1, "hole_mass_mₑ": 3.2, "hole_masses_by_direction_mₑ": {"in the ab plane": 2.4, "along c": 8.7}, "hole_density_of_states_mass_mₑ": 3.5, "effective_density_of_valence_states_at_300_K_per_cm3": 1.6e+20, "valence_top_at": "zone-boundary point k = (0, 0, 1.5)", "distance_to_the_next_valence_band_eV": 0.15}, "ground_state": {"method": "r²SCAN+rVV10", "program": "dft", "energy_above_hull_meV_per_atom": 87, "magnetic_order": "none"}, "notes_on_the_results": {"on_the_method": {"known_error": "We have no test on bands as narrow as its holes', whose masses depend strongly on the functional, and whose real carriers often hop as small polarons."}}, "run_times": {"this_property": ["r²SCAN+rVV10 single point with band energies, 2 runs (10 atoms, 3×3×3 k-mesh): 8 s (bands at 1 k-point) and 18 s (bands at 23 k-points) on 4 vCPUs (Intel Xeon).", "r²SCAN+rVV10 single point with band energies, 4 runs (10 atoms, 3×3×3 k-mesh): from 15 s (bands at 177 k-points) to 49 s (bands at 320 k-points) on 16 vCPUs (Intel Xeon), summing to 2.1 min.", "BoltzTraP2, band interpolation and Boltzmann transport (10 atoms, 5 bands, 438 irreducible k-points): 3 s on 4 vCPUs (AMD EPYC).", "Together these used 35 vCPU-minutes."]}}